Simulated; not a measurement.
{"series": "XPS lines: the dangling bonds of one stack, in a stack of SiO₂ on 4H-SiC(1-100)", "what_changes": "its site. The atom with the hole differs too, as each member says", "about": "These values are gathered from the members' own records, and the series may have further members that aren't given here. A pair of members is compared in the methods that have both. The methods disagree on it if two put it in opposite orders, each by more than any stated margin, and it's otherwise too close to tell if one is within that margin. Signs are counted likewise. A percentage is null where the mean size is within the margin. Agreement between methods doesn't show that they're right.", "quantities": [{"quantity": "the change that the defect makes in an atom's C 1s binding energy, in eV, with the defect in charge −1", "methods_and_checks": ["XPS binding energies by ΔSCF in VASP 6.6.1, with plane waves to 420 eV and PAW potentials, in the screened hybrid HSE06, the meta-GGA r²SCAN and the GGA PBEsol, each self-consistent. A binding energy is the total energy with one core electron taken from one atom, less the ground state's, with the atoms held. The valence electrons relax about the hole. The hole is spherical and has no spin, and the other core electrons are frozen, so there are no multiplets, spin–orbit splittings, satellites or widths. The structures were relaxed beforehand in our DFT code's HSE06. The runs have the one k-point (¼, ¼, ¼). The electron leaves the cell, and the hole's periodic images are removed by this study's own solution of Komsa and Pasquarello's model, with the layers' calculated optical permittivities. That leaves a lone hole at its nearest interface, with the thick layer on each side going on for ever, and with any layer of under 8.5 Å between them as it is. No layer has free carriers. The defect has the lowest form that a search found near its site, from starts that were built by rule or proposed by learned potentials. It's named as it was built, and its bonds show what it became. Only a few of the added and near atoms have a hole. Most near ones were picked for a bond to an added atom or for the largest change of their potential in our DFT code, so they aren't typical. Each charge has the spin that a search for lower electronic states found in our DFT code, and keeps it with the hole. Of the charges that stayed at the defect, those given are up to three that HSE06 has lowest as the Fermi level crosses the gap of 4H-SiC, with the one at its top, and the neutral one of a bare O vacancy. None under −4 was tried, and those over +4 only for some impurities and added protons. The defect's own images are removed by that model too, with static permittivities, and its cell is lined up with the clean stack at the far atoms. Each binding energy is calculated as a difference from the same line in a gas, and put on an absolute scale by the measured C 1s at 290.91 eV in CH₄ (as given in Huang, J. Chem. Theory Comput., 20, 7990, 2024). A shift uses no measured value. The valence edge of 4H-SiC is its bulk's, at the layer's middle in the clean stack, in each functional's own bands, and a crystal's includes spin–orbit coupling. Its distance from this cell's last filled level is our DFT code's, with r²SCAN's for PBEsol. A measurement from the Fermi level is higher by that level's height over the edge. Against measurements, this study's HSE06 values (r²SCAN's at metals) were off on average by 0.32 eV (28.4%) in 55 shifts of atoms at interfaces or defects (with the right sign in 50 of the 51 of 0.3 eV or more), 0.33 eV (12.1%) in 16 shifts between layers (with the right sign in 16 of the 16 of 0.3 eV or more) and 0.42 eV (42% of a typical shift of 1 eV) in 38 lines counted from another element's or from a metal's Fermi level. Our marks are 25% with nine right signs in ten for each of the first two groups, and 0.5 eV for the third. By those, the first misses. Without GeO₂'s values, whose miss led us to change Ge's PAW file, the first group was 0.29 eV (26.6%) off, and the first misses. 49 more measured values have no calculated one. A measured peak's assignment to a bonding is itself often inferred, and some were measured on another shell, as Ga's and Ge's 3d. As a test of the frozen core, HSE06's shifts between gas molecules were set against all-electron ΔSCF in PySCF: C 1s was, on average over 6 shifts, 0.09 eV (2%) off, mostly too large. Each value is one atom's, in one small model, and atoms of one bonding differ by a few tenths of an eV in a glass. The core is frozen but for the hole."], "members": [{"member": "a dangling bond on C, backed by three Si (built at H161), 0.2 Å into the 4H-SiC from interface 1: C160, 0.0 Å from the defect's centre, with bonds to three Si", "HSE06": -2.51, "r²SCAN": -2.49, "PBEsol": -2.3}, {"member": "a dangling bond on C, backed by three Si (built at H163), 1.2 Å into the 4H-SiC from interface 2: C19, 0.0 Å from the defect's centre, with bonds to three Si", "HSE06": -2.39, "r²SCAN": -2.39, "PBEsol": -2.18}, {"member": "a dangling bond on Si, backed by three C (built at H162), at interface 1: C156, 2.0 Å from the defect's centre, with bonds to four Si", "HSE06": -1.04, "r²SCAN": -1.01, "PBEsol": -0.92}], "agreement": {"margin": 0.1, "all methods": {"on_each_member's_sign": {"agree": 3, "disagree": 0}, "on_each_pair's_order": {"agree": 2, "disagree": 0, "too_close_to_tell": 1}}, "r²SCAN against HSE06": {"on_each_member's_sign": {"agree": 3, "disagree": 0}, "on_each_pair's_order": {"agree": 2, "disagree": 0, "too_close_to_tell": 1}, "mean_difference": 0.0167, "mean_absolute_difference_as_percent_of_the_mean_size": 0.8, "mean_absolute_difference_in_changes_between_members_as_percent_of_their_mean_size": 2.0}, "PBEsol against HSE06": {"on_each_member's_sign": {"agree": 3, "disagree": 0}, "on_each_pair's_order": {"agree": 3, "disagree": 0}, "mean_difference": 0.18, "mean_absolute_difference_as_percent_of_the_mean_size": 9.1, "mean_absolute_difference_in_changes_between_members_as_percent_of_their_mean_size": 6.1}}}, {"quantity": "the change that the defect makes in an atom's Si 2p binding energy, in eV, with the defect in charge −1", "methods_and_checks": ["XPS binding energies by ΔSCF in VASP 6.6.1, with plane waves to 420 eV and PAW potentials, in the screened hybrid HSE06, the meta-GGA r²SCAN and the GGA PBEsol, each self-consistent. A binding energy is the total energy with one core electron taken from one atom, less the ground state's, with the atoms held. The valence electrons relax about the hole. The hole is spherical and has no spin, and the other core electrons are frozen, so there are no multiplets, spin–orbit splittings, satellites or widths. The structures were relaxed beforehand in our DFT code's HSE06. The runs have the one k-point (¼, ¼, ¼). The electron leaves the cell, and the hole's periodic images are removed by this study's own solution of Komsa and Pasquarello's model, with the layers' calculated optical permittivities. That leaves a lone hole at its nearest interface, with the thick layer on each side going on for ever, and with any layer of under 8.5 Å between them as it is. No layer has free carriers. The defect has the lowest form that a search found near its site, from starts that were built by rule or proposed by learned potentials. It's named as it was built, and its bonds show what it became. Only a few of the added and near atoms have a hole. Most near ones were picked for a bond to an added atom or for the largest change of their potential in our DFT code, so they aren't typical. Each charge has the spin that a search for lower electronic states found in our DFT code, and keeps it with the hole. Of the charges that stayed at the defect, those given are up to three that HSE06 has lowest as the Fermi level crosses the gap of 4H-SiC, with the one at its top, and the neutral one of a bare O vacancy. None under −4 was tried, and those over +4 only for some impurities and added protons. The defect's own images are removed by that model too, with static permittivities, and its cell is lined up with the clean stack at the far atoms. Each binding energy is calculated as a difference from the same line in a gas, and put on an absolute scale by the measured Si 2p at 107.3 eV in SiH₄ (as given in Ozaki, arXiv:1607.05544, 2016). A shift uses no measured value. The valence edge of 4H-SiC is its bulk's, at the layer's middle in the clean stack, in each functional's own bands, and a crystal's includes spin–orbit coupling. Its distance from this cell's last filled level is our DFT code's, with r²SCAN's for PBEsol. A measurement from the Fermi level is higher by that level's height over the edge. Against measurements, this study's HSE06 values (r²SCAN's at metals) were off on average by 0.32 eV (28.4%) in 55 shifts of atoms at interfaces or defects (with the right sign in 50 of the 51 of 0.3 eV or more), 0.33 eV (12.1%) in 16 shifts between layers (with the right sign in 16 of the 16 of 0.3 eV or more) and 0.42 eV (42% of a typical shift of 1 eV) in 38 lines counted from another element's or from a metal's Fermi level. Our marks are 25% with nine right signs in ten for each of the first two groups, and 0.5 eV for the third. By those, the first misses. Without GeO₂'s values, whose miss led us to change Ge's PAW file, the first group was 0.29 eV (26.6%) off, and the first misses. 49 more measured values have no calculated one. A measured peak's assignment to a bonding is itself often inferred, and some were measured on another shell, as Ga's and Ge's 3d. Of the shifts in the first two groups, Si's 36 were 0.20 eV (10.8%) off. As a test of the frozen core, HSE06's shifts between gas molecules were set against all-electron ΔSCF in PySCF: Si 2p was, on average over 5 shifts, 0.26 eV (12%) too large. Each value is one atom's, in one small model, and atoms of one bonding differ by a few tenths of an eV in a glass. The core is frozen but for the hole."], "members": [{"member": "a dangling bond on C, backed by three Si (built at H161), 0.2 Å into the 4H-SiC from interface 1: Si158, 1.8 Å from the defect's centre, with bonds to three C and one O", "HSE06": -1.16, "r²SCAN": -1.15, "PBEsol": -1.09}, {"member": "a dangling bond on C, backed by three Si (built at H163), 1.2 Å into the 4H-SiC from interface 2: Si17, 1.8 Å from the defect's centre, with bonds to four C", "HSE06": -1.0, "r²SCAN": -0.99, "PBEsol": -0.93}, {"member": "a dangling bond on Si, backed by three C (built at H162), at interface 1: Si154, 0.0 Å from the defect's centre, with bonds to three C", "HSE06": -2.13, "r²SCAN": -2.14, "PBEsol": -1.88}, {"member": "a dangling bond on Si, backed by three C (built at H164), 0.2 Å into the 4H-SiC from interface 2: Si168, 3.1 Å from the defect's centre, with bonds to four O", "HSE06": -0.79, "r²SCAN": -0.82, "PBEsol": -0.77}, {"member": "a dangling bond on Si, backed by three C (built at H164), 0.2 Å into the 4H-SiC from interface 2: Si7, 0.0 Å from the defect's centre, with bonds to three C", "HSE06": -2.09, "r²SCAN": -2.09, "PBEsol": -1.83}], "agreement": {"margin": 0.1, "all methods": {"on_each_member's_sign": {"agree": 5, "disagree": 0}, "on_each_pair's_order": {"agree": 9, "disagree": 0, "too_close_to_tell": 1}}, "r²SCAN against HSE06": {"on_each_member's_sign": {"agree": 5, "disagree": 0}, "on_each_pair's_order": {"agree": 9, "disagree": 0, "too_close_to_tell": 1}, "mean_difference": -0.004, "mean_absolute_difference_as_percent_of_the_mean_size": 0.8, "mean_absolute_difference_in_changes_between_members_as_percent_of_their_mean_size": 2.7}, "PBEsol against HSE06": {"on_each_member's_sign": {"agree": 5, "disagree": 0}, "on_each_pair's_order": {"agree": 9, "disagree": 0, "too_close_to_tell": 1}, "mean_difference": 0.134, "mean_absolute_difference_as_percent_of_the_mean_size": 9.3, "mean_absolute_difference_in_changes_between_members_as_percent_of_their_mean_size": 17.5}}}, {"quantity": "the change that the defect makes in an atom's Si 2p binding energy, in eV, with the defect in charge 0", "methods_and_checks": ["XPS binding energies by ΔSCF in VASP 6.6.1, with plane waves to 420 eV and PAW potentials, in the screened hybrid HSE06, the meta-GGA r²SCAN and the GGA PBEsol, each self-consistent. A binding energy is the total energy with one core electron taken from one atom, less the ground state's, with the atoms held. The valence electrons relax about the hole. The hole is spherical and has no spin, and the other core electrons are frozen, so there are no multiplets, spin–orbit splittings, satellites or widths. The structures were relaxed beforehand in our DFT code's HSE06. The runs have the one k-point (¼, ¼, ¼). The electron leaves the cell, and the hole's periodic images are removed by this study's own solution of Komsa and Pasquarello's model, with the layers' calculated optical permittivities. That leaves a lone hole at its nearest interface, with the thick layer on each side going on for ever, and with any layer of under 8.5 Å between them as it is. No layer has free carriers. The defect has the lowest form that a search found near its site, from starts that were built by rule or proposed by learned potentials. It's named as it was built, and its bonds show what it became. Only a few of the added and near atoms have a hole. Most near ones were picked for a bond to an added atom or for the largest change of their potential in our DFT code, so they aren't typical. Each charge has the spin that a search for lower electronic states found in our DFT code, and keeps it with the hole. Of the charges that stayed at the defect, those given are up to three that HSE06 has lowest as the Fermi level crosses the gap of 4H-SiC, with the one at its top, and the neutral one of a bare O vacancy. None under −4 was tried, and those over +4 only for some impurities and added protons. The defect's own images are removed by that model too, with static permittivities, and its cell is lined up with the clean stack at the far atoms. Each binding energy is calculated as a difference from the same line in a gas, and put on an absolute scale by the measured Si 2p at 107.3 eV in SiH₄ (as given in Ozaki, arXiv:1607.05544, 2016). A shift uses no measured value. The valence edge of 4H-SiC is its bulk's, at the layer's middle in the clean stack, in each functional's own bands, and a crystal's includes spin–orbit coupling. Its distance from this cell's last filled level is our DFT code's, with r²SCAN's for PBEsol. A measurement from the Fermi level is higher by that level's height over the edge. Against measurements, this study's HSE06 values (r²SCAN's at metals) were off on average by 0.32 eV (28.4%) in 55 shifts of atoms at interfaces or defects (with the right sign in 50 of the 51 of 0.3 eV or more), 0.33 eV (12.1%) in 16 shifts between layers (with the right sign in 16 of the 16 of 0.3 eV or more) and 0.42 eV (42% of a typical shift of 1 eV) in 38 lines counted from another element's or from a metal's Fermi level. Our marks are 25% with nine right signs in ten for each of the first two groups, and 0.5 eV for the third. By those, the first misses. Without GeO₂'s values, whose miss led us to change Ge's PAW file, the first group was 0.29 eV (26.6%) off, and the first misses. 49 more measured values have no calculated one. A measured peak's assignment to a bonding is itself often inferred, and some were measured on another shell, as Ga's and Ge's 3d. Of the shifts in the first two groups, Si's 36 were 0.20 eV (10.8%) off. As a test of the frozen core, HSE06's shifts between gas molecules were set against all-electron ΔSCF in PySCF: Si 2p was, on average over 5 shifts, 0.26 eV (12%) too large. Each value is one atom's, in one small model, and atoms of one bonding differ by a few tenths of an eV in a glass. The core is frozen but for the hole."], "members": [{"member": "a dangling bond on C, backed by three Si (built at H161), 0.4 Å into the 4H-SiC from interface 1: Si158, 1.8 Å from the defect's centre, with bonds to three C and one O", "HSE06": -0.05, "r²SCAN": -0.08}, {"member": "a dangling bond on C, backed by three Si (built at H163), 1.4 Å into the 4H-SiC from interface 2: Si17, 1.8 Å from the defect's centre, with bonds to four C", "HSE06": -0.05, "r²SCAN": -0.07}, {"member": "a dangling bond on Si, backed by three C (built at H164), 0.4 Å into the 4H-SiC from interface 2: Si168, 3.3 Å from the defect's centre, with bonds to four O", "HSE06": -0.02, "r²SCAN": -0.02, "PBEsol": -0.03}, {"member": "a dangling bond on Si, backed by three C (built at H164), 0.4 Å into the 4H-SiC from interface 2: Si7, 0.0 Å from the defect's centre, with bonds to three C", "HSE06": -0.01}], "agreement": {"margin": 0.1, "all methods": {"on_each_member's_sign": {"agree": 0, "disagree": 0, "too_close_to_tell": 3}, "on_each_pair's_order": {"agree": 0, "disagree": 0, "too_close_to_tell": 3}}, "r²SCAN against HSE06": {"on_each_member's_sign": {"agree": 0, "disagree": 0, "too_close_to_tell": 3}, "on_each_pair's_order": {"agree": 0, "disagree": 0, "too_close_to_tell": 3}, "mean_difference": -0.0167, "mean_absolute_difference_as_percent_of_the_mean_size": null, "mean_absolute_difference_in_changes_between_members_as_percent_of_their_mean_size": null}}}]}